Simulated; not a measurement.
{"formula": "Ba3CaGe2O6", "space_group": "P-3m1", "property": "electric field gradients and quadrupole couplings", "method": {"name": "r²SCAN", "program": "dft", "known_error": "In our tests on 74 crystals, 83 quadrupole couplings of various elements lay typically 10% from the measured ones, and within 25% four times in five, though small ones can be far off."}, "notes": ["The gradients are for atoms at rest. Vzz is the tensor's principal value of largest size. A coupling is the size of eQVzz/h, for the isotope's tabulated quadrupole moment Q (Stone, IAEA, INDC(NDS)-0833, 2021). A site's number counts its element's sites in the structure's order.", "The remaining notes are on the crystal's structure and ground state.", "The gap in r²SCAN is typically 20 to 30% too narrow, by our tests."], "values": {"sites": {"Ba1": {"Vzz_1e21_V_per_m2": -20.2, "asymmetry": 0.0, "isotope": "137Ba", "quadrupole_coupling_size_MHz": 115, "highest_NQR_line_MHz": 57.6}, "Ba2": {"Vzz_1e21_V_per_m2": -0.032, "asymmetry": 0.0, "isotope": "137Ba", "quadrupole_coupling_size_MHz": 0.18, "highest_NQR_line_MHz": 0.09}, "Ca": {"Vzz_1e21_V_per_m2": -0.95, "asymmetry": 0.0, "isotope": "43Ca", "quadrupole_coupling_size_MHz": 0.932, "highest_NQR_line_MHz": 0.2}, "Ge": {"Vzz_1e21_V_per_m2": -17.0, "asymmetry": 0.0, "isotope": "73Ge", "quadrupole_coupling_size_MHz": 80.5, "highest_NQR_line_MHz": 13.4}, "O": {"Vzz_1e21_V_per_m2": 5.18, "asymmetry": 0.32, "Vzz_axis": "towards a neighbouring Ge", "isotope": "17O", "quadrupole_coupling_size_MHz": 3.21, "highest_NQR_line_MHz": 0.944}}}, "structure": {"cell": {"a": 5.935, "c": 6.988}, "sites": [["Ba", "1a", 0, 0, 0], ["Ba", "2d", "1/3", "2/3", 0.357], ["Ca", "1b", 0, 0, 0.5], ["Ge", "2d", "1/3", "2/3", 0.8306], ["O", "6i", 0.1782, 0.8218, 0.6976]], "relaxed_in": "r²SCAN", "starting_structure": "a guess, made by putting other elements into another crystal's structure, and relaxing or resizing it with learned potentials"}, "ground_state": {"method": "r²SCAN", "program": "dft", "energy_above_hull_meV_per_atom": 0, "magnetic_order": "none"}, "notes_on_the_results": {"notes": ["By Löwdin's projections, O's p orbital along the axis of Vzz holds 1.57 electrons, and the two across it 1.72 each on average. These counts move charge from anions to cations, so they compare only between sites with like neighbours, and to about 0.03 electron. In our tests an imbalance of under 0.2 electron followed the gradient poorly."]}, "run_times": {"this_property": ["r²SCAN single point with electric field gradients (12 atoms, 243 k-points): 12 s on 4 vCPUs (AMD EPYC).", "r²SCAN single point (12 atoms, 243 k-points): 16 s on 4 vCPUs (AMD EPYC).", "Together these used 1.9 vCPU-minutes."]}}